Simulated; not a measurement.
{"material": "amorphous Ta₀.₉Lu₀.₁O₂.₄ on GaN", "family": "amorphous insulators on GaN and silicon carbide", "design": {"channel": "GaN", "host": "Ta", "guest": "Lu", "share": 0.1, "nitrogen": 0}, "what": "one periodic stack of amorphous Ta₀.₉Lu₀.₁O₂.₄ and GaN(0001), with two interfaces", "formula": "Ga120Lu3Ta27H18N120O81", "method": "Quenched from the melt with the learned potential PET-MAD, and partly relaxed in r²SCAN with the channel's inner planes held. The barriers use this stack's line-up, HSE06 edges for the channel, and dielectric-dependent PBE0 edges for the vibrating glass. The channel is two mirrored halves, whose backs are capped with hydrogen and face each other across a gap.", "check_against_measurements": {"summary": "Barriers for holes were compared with 18 photoemission values from three groups, mostly of simple oxides on GaN. A change of insulator within one group's values was 0.63 eV off, against 1.03 eV for predicting no change, but among the metal oxides alone it was hardly better than predicting no change. Barriers for electrons failed the same check (1.6 eV off, no better than no change), and oxynitrides, the interface's own dipole and the other properties are unchecked.", "properties": {"barrier for holes": {"bar": "missed, with an error in a change of 0.63 eV, where 0.5 was allowed and predicting no change gives 1.03", "least_change_taken_as_resolved": "0.65 eV"}}, "failed": {"barrier for electrons": "an error in a change of 1.63 eV, against a bar of 0.50 and 1.60 for predicting no change"}}, "known_limit": "Against 12 measured cases on GaN and SiC, ten of this method's conduction edges were within about 0.8 eV, as often high as low. MgO's was about 3 eV too low, and that of an oxide of Al and Ti 1.5 eV too high. So a change in the barrier for electrons between insulators was no better than predicting none.", "caveats": ["By our own rule, a cell is partly crystallised if its cations' strongest Bragg peak is over half a perfect crystal's. Glassy ones have 0.15 to 0.4 of it, and some lie between.", "The hybrid's gaps of these glasses can miss those of real films by about 2 eV either way. Silica's is 9.9 eV against a measured 8.9 (Afanas'ev and Stesmans, 2000), and MgO's barriers on GaN are 2.3 eV for holes and 0.1 for electrons, against a measured 1.2 and 2.8 (Supardan and colleagues, 2019)."], "against_photoemission": "This very pair wasn't compared. In the check's Ta₂O₅ on GaN, the insulator's conduction edge over the channel's valence edge is 0.78 eV above one group's measured value, and the barrier for holes is 0.44 eV above one group's measured value. This design may miss by another amount.", "quench_ps": 13.8, "partly_crystallised": false, "strongest_bragg_peak_of_the_cations": 0.317, "barriers_ev": {"electrons": 0.808, "holes": 1.689}, "r2scan_gap_at_one_k_point_ev": 2.4, "largest_force_left_ev_angstrom": 0.059, "structure_from_learned_potential": {"lattice_angstrom": [[9.567, 5.524, 0.0], [-9.567, 5.524, 0.0], [0.0, 0.0, 45.757]], "sites_fractional": [["Ga", 0.0069, 0.4988, 0.6121], ["Ga", 0.1617, 0.8283, 0.6146], ["Ga", 0.9994, 0.9992, 0.6126], ["Ga", 0.1655, 0.328, 0.6152], ["Ga", 0.337, 0.671, 0.6135], ["Ga", 0.3344, 0.1671, 0.6116], ["Ga", 0.5011, 0.4988, 0.614], ["Ga", 0.6682, 0.8359, 0.612], ["Ga", 0.4995, 1.0, 0.6106], ["Ga", 0.6673, 0.3325, 0.6122], ["Ga", 0.8316, 0.6629, 0.6115], ["Ga", 0.8305, 0.168, 0.6152], ["N", 0.1712, 0.6687, 0.5986], ["N", 0.3284, 0.9966, 0.5997], ["N", 0.1672, 0.1659, 0.5987], ["N", 0.3323, 0.4984, 0.6009], ["N", 0.5009, 0.8334, 0.5976], ["N", 0.5015, 0.3344, 0.5986], ["N", 0.6653, 0.6658, 0.5995], ["N", 0.8353, 0.0045, 0.5996], ["N", 0.6668, 0.1669, 0.5984], ["N", 0.8359, 0.4963, 0.5985], ["N", 0.9974, 0.8321, 0.5989], ["N", 0.0012, 0.3288, 0.5999], ["Ga", 0.1678, 0.6674, 0.5565], ["Ga", 0.3319, 0.9989, 0.5566], ["Ga", 0.1666, 0.1672, 0.5565], ["Ga", 0.3328, 0.4996, 0.5575], ["Ga", 0.4997, 0.8327, 0.5559], ["Ga", 0.5004, 0.3338, 0.5563], ["Ga", 0.6661, 0.6663, 0.5566], ["Ga", 0.8339, 0.0014, 0.5568], ["Ga", 0.6675, 0.167, 0.5562], ["Ga", 0.8338, 0.4991, 0.5562], ["Ga", 0.0002, 0.8335, 0.5565], ["Ga", 0.0002, 0.3321, 0.5571], ["N", 0.0, 0.5, 0.5424], ["N", 0.1667, 0.8333, 0.5424], ["N", 0.0, 0.0, 0.5424], ["N", 0.1667, 0.3333, 0.5424], ["N", 0.3333, 0.6667, 0.5424], ["N", 0.3333, 0.1667, 0.5424], ["N", 0.5, 0.5, 0.5424], ["N", 0.6667, 0.8333, 0.5424], ["N", 0.5, 0.0, 0.5424], ["N", 0.6667, 0.3333, 0.5424], ["N", 0.8333, 0.6667, 0.5424], ["N", 0.8333, 0.1667, 0.5424], ["Ga", 0.0, 0.5, 0.4997], ["Ga", 0.1667, 0.8333, 0.4997], ["Ga", 0.0, 0.0, 0.4997], ["Ga", 0.1667, 0.3333, 0.4997], ["Ga", 0.3333, 0.6667, 0.4997], ["Ga", 0.3333, 0.1667, 0.4997], ["Ga", 0.5, 0.5, 0.4997], ["Ga", 0.6667, 0.8333, 0.4997], ["Ga", 0.5, 0.0, 0.4997], ["Ga", 0.6667, 0.3333, 0.4997], ["Ga", 0.8333, 0.6667, 0.4997], ["Ga", 0.8333, 0.1667, 0.4997], ["N", 0.1667, 0.6667, 0.4857], ["N", 0.3333, 1.0, 0.4857], ["N", 0.1667, 0.1667, 0.4857], ["N", 0.3333, 0.5, 0.4857], ["N", 0.5, 0.8333, 0.4857], ["N", 0.5, 0.3333, 0.4857], ["N", 0.6667, 0.6667, 0.4857], ["N", 0.8333, 1.0, 0.4857], ["N", 0.6667, 0.1667, 0.4857], ["N", 0.8333, 0.5, 0.4857], ["N", 0.0, 0.8333, 0.4857], ["N", 1.0, 0.3333, 0.4857], ["Ga", 0.1667, 0.6667, 0.4429], ["Ga", 0.3333, 1.0, 0.4429], ["Ga", 0.1667, 0.1667, 0.4429], ["Ga", 0.3333, 0.5, 0.4429], ["Ga", 0.5, 0.8333, 0.4429], ["Ga", 0.5, 0.3333, 0.4429], ["Ga", 0.6667, 0.6667, 0.4429], ["Ga", 0.8333, 1.0, 0.4429], ["Ga", 0.6667, 0.1667, 0.4429], ["Ga", 0.8333, 0.5, 0.4429], ["Ga", 0.0, 0.8333, 0.4429], ["Ga", 1.0, 0.3333, 0.4429], ["N", 0.0, 0.5, 0.4289], ["N", 0.1667, 0.8333, 0.4289], ["N", 0.0, 0.0, 0.4289], ["N", 0.1667, 0.3333, 0.4289], ["N", 0.3333, 0.6667, 0.4289], ["N", 0.3333, 0.1667, 0.4289], ["N", 0.5, 0.5, 0.4289], ["N", 0.6667, 0.8333, 0.4289], ["N", 0.5, 0.0, 0.4289], ["N", 0.6667, 0.3333, 0.4289], ["N", 0.8333, 0.6667, 0.4289], ["N", 0.8333, 0.1667, 0.4289], ["Ga", 0.0, 0.5, 0.3861], ["Ga", 0.1667, 0.8333, 0.3861], ["Ga", 0.0, 0.0, 0.3861], ["Ga", 0.1667, 0.3333, 0.3861], ["Ga", 0.3333, 0.6667, 0.3861], ["Ga", 0.3333, 0.1667, 0.3861], ["Ga", 0.5, 0.5, 0.3861], ["Ga", 0.6667, 0.8333, 0.3861], ["Ga", 0.5, 0.0, 0.3861], ["Ga", 0.6667, 0.3333, 0.3861], ["Ga", 0.8333, 0.6667, 0.3861], ["Ga", 0.8333, 0.1667, 0.3861], ["N", 0.1667, 0.6667, 0.3722], ["N", 0.3333, 1.0, 0.3722], ["N", 0.1667, 0.1667, 0.3722], ["N", 0.3333, 0.5, 0.3722], ["N", 0.5, 0.8333, 0.3722], ["N", 0.5, 0.3333, 0.3722], ["N", 0.6667, 0.6667, 0.3722], ["N", 0.8333, 1.0, 0.3722], ["N", 0.6667, 0.1667, 0.3722], ["N", 0.8333, 0.5, 0.3722], ["N", 0.0, 0.8333, 0.3722], ["N", 1.0, 0.3333, 0.3722], ["H", 0.3333, 1.0, 0.3499], ["H", 0.1667, 0.1667, 0.3499], ["H", 0.3333, 0.5, 0.3499], ["H", 0.5, 0.8333, 0.3499], ["H", 0.6667, 0.6667, 0.3499], ["H", 0.6667, 0.1667, 0.3499], ["H", 0.8333, 0.5, 0.3499], ["H", 0.0, 0.8333, 0.3499], ["H", 1.0, 0.3333, 0.3499], ["Ga", 0.0, 0.5034, 0.9999], ["Ga", 0.1702, 0.8367, 0.0013], ["Ga", 0.0062, 0.0039, 0.9991], ["Ga", 0.1592, 0.3319, 0.9989], ["Ga", 0.3327, 0.666, 0.9999], ["Ga", 0.3365, 0.1744, 0.0011], ["Ga", 0.5019, 0.5032, 0.0018], ["Ga", 0.6658, 0.8349, 0.0011], ["Ga", 0.5015, 0.0034, 0.0018], ["Ga", 0.6633, 0.3343, 0.9987], ["Ga", 0.8328, 0.6711, 0.9984], ["Ga", 0.8298, 0.1714, 0.9991], ["N", 0.1677, 0.6684, 0.0139], ["N", 0.336, 0.0065, 0.0148], ["N", 0.1683, 0.1717, 0.0142], ["N", 0.3302, 0.4977, 0.0134], ["N", 0.4974, 0.8332, 0.0142], ["N", 0.5019, 0.337, 0.0149], ["N", 0.6676, 0.6695, 0.015], ["N", 0.8368, 0.0052, 0.0121], ["N", 0.6672, 0.1721, 0.015], ["N", 0.8311, 0.5026, 0.0123], ["N", 0.0005, 0.8345, 0.0137], ["N", 0.9963, 0.3354, 0.0145], ["Ga", 0.1668, 0.6666, 0.0566], ["Ga", 0.334, 0.0012, 0.0571], ["Ga", 0.1669, 0.1677, 0.0566], ["Ga", 0.3324, 0.499, 0.0564], ["Ga", 0.4994, 0.8329, 0.0568], ["Ga", 0.5007, 0.3335, 0.0571], ["Ga", 0.6674, 0.6669, 0.057], ["Ga", 0.8345, 0.0015, 0.0559], ["Ga", 0.6675, 0.1682, 0.0569], ["Ga", 0.8326, 0.5002, 0.0557], ["Ga", 0.9996, 0.8332, 0.0564], ["Ga", 0.9995, 0.3334, 0.0566], ["N", 0.0, 0.5, 0.0707], ["N", 0.1667, 0.8333, 0.0707], ["N", 0.0, 0.0, 0.0707], ["N", 0.1667, 0.3333, 0.0707], ["N", 0.3333, 0.6667, 0.0707], ["N", 0.3333, 0.1667, 0.0707], ["N", 0.5, 0.5, 0.0707], ["N", 0.6667, 0.8333, 0.0707], ["N", 0.5, 0.0, 0.0707], ["N", 0.6667, 0.3333, 0.0707], ["N", 0.8333, 0.6667, 0.0707], ["N", 0.8333, 0.1667, 0.0707], ["Ga", 0.0, 0.5, 0.1135], ["Ga", 0.1667, 0.8333, 0.1135], ["Ga", 0.0, 0.0, 0.1135], ["Ga", 0.1667, 0.3333, 0.1135], ["Ga", 0.3333, 0.6667, 0.1135], ["Ga", 0.3333, 0.1667, 0.1135], ["Ga", 0.5, 0.5, 0.1135], ["Ga", 0.6667, 0.8333, 0.1135], ["Ga", 0.5, 0.0, 0.1135], ["Ga", 0.6667, 0.3333, 0.1135], ["Ga", 0.8333, 0.6667, 0.1135], ["Ga", 0.8333, 0.1667, 0.1135], ["N", 0.1667, 0.6667, 0.1275], ["N", 0.3333, 1.0, 0.1275], ["N", 0.1667, 0.1667, 0.1275], ["N", 0.3333, 0.5, 0.1275], ["N", 0.5, 0.8333, 0.1275], ["N", 0.5, 0.3333, 0.1275], ["N", 0.6667, 0.6667, 0.1275], ["N", 0.8333, 1.0, 0.1275], ["N", 0.6667, 0.1667, 0.1275], ["N", 0.8333, 0.5, 0.1275], ["N", 0.0, 0.8333, 0.1275], ["N", 1.0, 0.3333, 0.1275], ["Ga", 0.1667, 0.6667, 0.1703], ["Ga", 0.3333, 1.0, 0.1703], ["Ga", 0.1667, 0.1667, 0.1703], ["Ga", 0.3333, 0.5, 0.1703], ["Ga", 0.5, 0.8333, 0.1703], ["Ga", 0.5, 0.3333, 0.1703], ["Ga", 0.6667, 0.6667, 0.1703], ["Ga", 0.8333, 1.0, 0.1703], ["Ga", 0.6667, 0.1667, 0.1703], ["Ga", 0.8333, 0.5, 0.1703], ["Ga", 0.0, 0.8333, 0.1703], ["Ga", 1.0, 0.3333, 0.1703], ["N", 0.0, 0.5, 0.1843], ["N", 0.1667, 0.8333, 0.1843], ["N", 0.0, 0.0, 0.1843], ["N", 0.1667, 0.3333, 0.1843], ["N", 0.3333, 0.6667, 0.1843], ["N", 0.3333, 0.1667, 0.1843], ["N", 0.5, 0.5, 0.1843], ["N", 0.6667, 0.8333, 0.1843], ["N", 0.5, 0.0, 0.1843], ["N", 0.6667, 0.3333, 0.1843], ["N", 0.8333, 0.6667, 0.1843], ["N", 0.8333, 0.1667, 0.1843], ["Ga", 0.0, 0.5, 0.227], ["Ga", 0.1667, 0.8333, 0.227], ["Ga", 0.0, 0.0, 0.227], ["Ga", 0.1667, 0.3333, 0.227], ["Ga", 0.3333, 0.6667, 0.227], ["Ga", 0.3333, 0.1667, 0.227], ["Ga", 0.5, 0.5, 0.227], ["Ga", 0.6667, 0.8333, 0.227], ["Ga", 0.5, 0.0, 0.227], ["Ga", 0.6667, 0.3333, 0.227], ["Ga", 0.8333, 0.6667, 0.227], ["Ga", 0.8333, 0.1667, 0.227], ["N", 0.1667, 0.6667, 0.241], ["N", 0.3333, 1.0, 0.241], ["N", 0.1667, 0.1667, 0.241], ["N", 0.3333, 0.5, 0.241], ["N", 0.5, 0.8333, 0.241], ["N", 0.5, 0.3333, 0.241], ["N", 0.6667, 0.6667, 0.241], ["N", 0.8333, 1.0, 0.241], ["N", 0.6667, 0.1667, 0.241], ["N", 0.8333, 0.5, 0.241], ["N", 0.0, 0.8333, 0.241], ["N", 1.0, 0.3333, 0.241], ["H", 0.3333, 1.0, 0.2633], ["H", 0.1667, 0.1667, 0.2633], ["H", 0.3333, 0.5, 0.2633], ["H", 0.5, 0.8333, 0.2633], ["H", 0.6667, 0.6667, 0.2633], ["H", 0.6667, 0.1667, 0.2633], ["H", 0.8333, 0.5, 0.2633], ["H", 0.0, 0.8333, 0.2633], ["H", 1.0, 0.3333, 0.2633], ["Ta", 0.5694, 0.3207, 0.8225], ["O", 0.8225, 0.6231, 0.6507], ["O", 0.5941, 0.3286, 0.7801], ["O", 0.6582, 0.026, 0.7007], ["O", 0.5463, 0.0277, 0.9631], ["Ta", 0.209, 0.2186, 0.749], ["Ta", 0.3927, 0.0846, 0.8814], ["O", 0.004, 0.4987, 0.9597], ["O", 0.9499, 0.1786, 0.9087], ["O", 0.7154, 0.437, 0.8448], ["O", 0.8257, 0.3414, 0.9135], ["O", 0.643, 0.8872, 0.859], ["Ta", 0.6326, 0.1578, 0.9342], ["O", 0.2253, 0.9362, 0.8668], ["O", 0.4952, 0.0413, 0.7494], ["O", 0.1172, 0.3312, 0.7585], ["Ta", 0.6661, 0.041, 0.8251], ["O", 0.1241, 0.1331, 0.7863], ["O", 0.4334, 0.6186, 0.8538], ["O", 0.4969, 0.8608, 0.814], ["O", 0.2798, 0.155, 0.9045], ["O", 0.7804, 0.2429, 0.7283], ["O", 0.6522, 0.8865, 0.7455], ["O", 0.1035, 0.3109, 0.9603], ["O", 0.0387, 0.5217, 0.7355], ["Ta", 0.7235, 0.2367, 0.685], ["O", 0.5299, 0.706, 0.6991], ["O", 0.3254, 0.6351, 0.9597], ["O", 0.2826, 0.9301, 0.7989], ["O", 0.0242, 0.0212, 0.6526], ["O", 0.3915, 0.3605, 0.7551], ["Ta", 0.2042, 0.003, 0.94], ["Ta", 0.3421, 0.4717, 0.8282], ["Ta", 0.4944, 0.3224, 0.6785], ["O", 0.2102, 0.3291, 0.8496], ["Ta", 0.8123, 0.0228, 0.8866], ["O", 0.4246, 0.2159, 0.8494], ["Ta", 0.4369, 0.7955, 0.863], ["O", 0.9909, 0.0272, 0.872], ["O", 0.5625, 0.267, 0.9035], ["Lu", 0.1572, 0.252, 0.8926], ["O", 0.265, 0.5315, 0.799], ["Lu", 0.3363, 0.5075, 0.6789], ["O", 0.0681, 0.0172, 0.961], ["O", 0.9926, 0.8231, 0.7691], ["Lu", 0.7755, 0.4759, 0.8894], ["O", 0.5225, 0.4981, 0.9615], ["O", 0.6571, 0.813, 0.9617], ["Ta", 0.3314, 0.9753, 0.7209], ["Ta", 0.5038, 0.7095, 0.7392], ["Ta", 0.6727, 0.0715, 0.7461], ["O", 0.9082, 0.6868, 0.8737], ["Ta", 0.6976, 0.7154, 0.9344], ["O", 0.5832, 0.6201, 0.7591], ["Ta", 0.9977, 0.6692, 0.7471], ["O", 0.4874, 0.9933, 0.8628], ["O", 0.8376, 0.4258, 0.6889], ["O", 0.9673, 0.6994, 0.7088], ["O", 0.0862, 0.1416, 0.7154], ["Ta", 0.9829, 0.3513, 0.9365], ["O", 0.2248, 0.015, 0.6945], ["Ta", 0.3345, 0.5855, 0.9225], ["O", 0.8233, 0.6922, 0.9587], ["Ta", 0.2985, 0.7713, 0.8006], ["O", 0.1784, 0.3144, 0.6562], ["Ta", 0.5326, 0.8714, 0.6737], ["O", 0.2124, 0.8679, 0.9623], ["O", 0.3858, 0.8587, 0.7025], ["O", 0.477, 0.4331, 0.8144], ["O", 0.6111, 0.1712, 0.821], ["O", 0.4951, 0.4758, 0.6551], ["O", 0.3488, 0.196, 0.9594], ["O", 0.6249, 0.3122, 0.9578], ["O", 0.678, 0.0507, 0.9076], ["O", 0.6317, 0.3089, 0.6525], ["O", 0.7385, 0.0789, 0.7865], ["O", 0.0346, 0.5153, 0.6515], ["O", 0.0465, 0.9045, 0.8269], ["O", 0.8029, 0.559, 0.7567], ["O", 0.5172, 0.1763, 0.6984], ["O", 0.796, 0.8594, 0.9069], ["O", 0.5023, 0.9905, 0.6503], ["O", 0.3331, 0.3104, 0.6992], ["Ta", 0.4825, 0.3566, 0.9328], ["O", 0.6013, 0.4421, 0.712], ["O", 0.3385, 0.7323, 0.8979], ["Ta", 0.9656, 0.6212, 0.6707], ["O", 0.2652, 0.7234, 0.8403], ["O", 0.3371, 0.1857, 0.6524], ["O", 0.823, 0.1294, 0.8499], ["O", 0.3044, 0.5442, 0.7257], ["O", 0.1944, 0.8198, 0.7402], ["Ta", 0.1803, 0.5198, 0.7573], ["Ta", 0.0299, 0.8746, 0.8708], ["O", 0.1164, 0.6405, 0.7834], ["O", 0.3734, 0.6873, 0.6536], ["O", 0.3674, 0.727, 0.7635], ["Ta", 0.6029, 0.4593, 0.7524], ["O", 0.2575, 0.0726, 0.7521], ["O", 0.406, 0.0264, 0.9199], ["O", 0.8123, 0.2035, 0.959], ["O", 0.1425, 0.4483, 0.9081], ["O", 0.6463, 0.5242, 0.9145], ["O", 0.0757, 0.8897, 0.9116], ["Ta", 0.1289, 0.9646, 0.7907], ["O", 0.3496, 0.4083, 0.9168], ["Ta", 0.1635, 0.1391, 0.6777], ["O", 0.6679, 0.8609, 0.6513], ["O", 0.8119, 0.1994, 0.6545], ["O", 0.523, 0.6726, 0.9138], ["O", 0.1112, 0.7847, 0.6529]]}, "structure_after_r2scan": {"lattice_angstrom": [[9.567, 5.524, 0.0], [-9.567, 5.524, 0.0], [0.0, 0.0, 45.757]], "sites_fractional": [["Ga", 0.0067, 0.498, 0.6122], ["Ga", 0.1613, 0.8266, 0.6145], ["Ga", 0.9993, 0.9978, 0.6123], ["Ga", 0.1653, 0.3267, 0.6152], ["Ga", 0.3371, 0.6698, 0.6135], ["Ga", 0.3343, 0.166, 0.6118], ["Ga", 0.5011, 0.4977, 0.6141], ["Ga", 0.6687, 0.8351, 0.612], ["Ga", 0.4997, 0.9987, 0.6109], ["Ga", 0.6671, 0.3312, 0.6122], ["Ga", 0.8319, 0.662, 0.6119], ["Ga", 0.831, 0.1676, 0.6148], ["N", 0.1715, 0.6676, 0.5986], ["N", 0.3287, 0.9958, 0.5999], ["N", 0.1674, 0.165, 0.5988], ["N", 0.3325, 0.4972, 0.601], ["N", 0.5013, 0.8326, 0.5977], ["N", 0.5012, 0.3334, 0.5987], ["N", 0.6654, 0.6647, 0.5997], ["N", 0.8355, 0.0038, 0.5996], ["N", 0.6666, 0.1658, 0.5984], ["N", 0.8357, 0.4954, 0.5986], ["N", 0.9973, 0.8308, 0.5989], ["N", 0.0016, 0.3284, 0.5999], ["Ga", 0.1679, 0.6674, 0.5565], ["Ga", 0.3319, 0.9988, 0.5567], ["Ga", 0.1667, 0.1671, 0.5565], ["Ga", 0.3328, 0.4994, 0.5575], ["Ga", 0.4997, 0.8327, 0.5559], ["Ga", 0.5004, 0.3338, 0.5563], ["Ga", 0.6662, 0.6662, 0.5566], ["Ga", 0.8338, 0.0013, 0.5567], ["Ga", 0.6673, 0.1669, 0.5562], ["Ga", 0.8338, 0.4991, 0.5563], ["Ga", 0.0, 0.8332, 0.5565], ["Ga", 0.0003, 0.3322, 0.557], ["N", 0.0, 0.5, 0.5424], ["N", 0.1667, 0.8333, 0.5424], ["N", 0.0, 0.0, 0.5424], ["N", 0.1667, 0.3333, 0.5424], ["N", 0.3333, 0.6667, 0.5424], ["N", 0.3333, 0.1667, 0.5424], ["N", 0.5, 0.5, 0.5424], ["N", 0.6667, 0.8333, 0.5424], ["N", 0.5, 0.0, 0.5424], ["N", 0.6667, 0.3333, 0.5424], ["N", 0.8333, 0.6667, 0.5424], ["N", 0.8333, 0.1667, 0.5424], ["Ga", 0.0, 0.5, 0.4997], ["Ga", 0.1667, 0.8333, 0.4997], ["Ga", 0.0, 0.0, 0.4997], ["Ga", 0.1667, 0.3333, 0.4997], ["Ga", 0.3333, 0.6667, 0.4997], ["Ga", 0.3333, 0.1667, 0.4997], ["Ga", 0.5, 0.5, 0.4997], ["Ga", 0.6667, 0.8333, 0.4997], ["Ga", 0.5, 0.0, 0.4997], ["Ga", 0.6667, 0.3333, 0.4997], ["Ga", 0.8333, 0.6667, 0.4997], ["Ga", 0.8333, 0.1667, 0.4997], ["N", 0.1667, 0.6667, 0.4857], ["N", 0.3333, 1.0, 0.4857], ["N", 0.1667, 0.1667, 0.4857], ["N", 0.3333, 0.5, 0.4857], ["N", 0.5, 0.8333, 0.4857], ["N", 0.5, 0.3333, 0.4857], ["N", 0.6667, 0.6667, 0.4857], ["N", 0.8333, 1.0, 0.4857], ["N", 0.6667, 0.1667, 0.4857], ["N", 0.8333, 0.5, 0.4857], ["N", 0.0, 0.8333, 0.4857], ["N", 1.0, 0.3333, 0.4857], ["Ga", 0.1667, 0.6667, 0.4429], ["Ga", 0.3333, 1.0, 0.4429], ["Ga", 0.1667, 0.1667, 0.4429], ["Ga", 0.3333, 0.5, 0.4429], ["Ga", 0.5, 0.8333, 0.4429], ["Ga", 0.5, 0.3333, 0.4429], ["Ga", 0.6667, 0.6667, 0.4429], ["Ga", 0.8333, 1.0, 0.4429], ["Ga", 0.6667, 0.1667, 0.4429], ["Ga", 0.8333, 0.5, 0.4429], ["Ga", 0.0, 0.8333, 0.4429], ["Ga", 1.0, 0.3333, 0.4429], ["N", 0.0, 0.5, 0.4289], ["N", 0.1667, 0.8333, 0.4289], ["N", 0.0, 0.0, 0.4289], ["N", 0.1667, 0.3333, 0.4289], ["N", 0.3333, 0.6667, 0.4289], ["N", 0.3333, 0.1667, 0.4289], ["N", 0.5, 0.5, 0.4289], ["N", 0.6667, 0.8333, 0.4289], ["N", 0.5, 0.0, 0.4289], ["N", 0.6667, 0.3333, 0.4289], ["N", 0.8333, 0.6667, 0.4289], ["N", 0.8333, 0.1667, 0.4289], ["Ga", 0.0, 0.5, 0.3861], ["Ga", 0.1667, 0.8333, 0.3861], ["Ga", 0.0, 0.0, 0.3861], ["Ga", 0.1667, 0.3333, 0.3861], ["Ga", 0.3333, 0.6667, 0.3861], ["Ga", 0.3333, 0.1667, 0.3861], ["Ga", 0.5, 0.5, 0.3861], ["Ga", 0.6667, 0.8333, 0.3861], ["Ga", 0.5, 0.0, 0.3861], ["Ga", 0.6667, 0.3333, 0.3861], ["Ga", 0.8333, 0.6667, 0.3861], ["Ga", 0.8333, 0.1667, 0.3861], ["N", 0.1667, 0.6667, 0.3722], ["N", 0.3333, 1.0, 0.3722], ["N", 0.1667, 0.1667, 0.3722], ["N", 0.3333, 0.5, 0.3722], ["N", 0.5, 0.8333, 0.3722], ["N", 0.5, 0.3333, 0.3722], ["N", 0.6667, 0.6667, 0.3722], ["N", 0.8333, 1.0, 0.3722], ["N", 0.6667, 0.1667, 0.3722], ["N", 0.8333, 0.5, 0.3722], ["N", 0.0, 0.8333, 0.3722], ["N", 1.0, 0.3333, 0.3722], ["H", 0.3333, 1.0, 0.3499], ["H", 0.1667, 0.1667, 0.3499], ["H", 0.3333, 0.5, 0.3499], ["H", 0.5, 0.8333, 0.3499], ["H", 0.6667, 0.6667, 0.3499], ["H", 0.6667, 0.1667, 0.3499], ["H", 0.8333, 0.5, 0.3499], ["H", 0.0, 0.8333, 0.3499], ["H", 1.0, 0.3333, 0.3499], ["Ga", 0.9996, 0.5022, 0.9998], ["Ga", 0.1703, 0.8362, 0.0015], ["Ga", 0.0051, 0.0027, 0.9996], ["Ga", 0.1584, 0.3306, 0.999], ["Ga", 0.3325, 0.6647, 0.9997], ["Ga", 0.3363, 0.1735, 0.0012], ["Ga", 0.5018, 0.5024, 0.0016], ["Ga", 0.6653, 0.8336, 0.0011], ["Ga", 0.5014, 0.002, 0.0021], ["Ga", 0.6628, 0.3325, 0.9988], ["Ga", 0.8326, 0.6701, 0.9987], ["Ga", 0.8294, 0.1703, 0.9993], ["N", 0.1678, 0.6676, 0.0137], ["N", 0.3362, 0.0061, 0.0148], ["N", 0.168, 0.1705, 0.0143], ["N", 0.3301, 0.4967, 0.0133], ["N", 0.4971, 0.8316, 0.0142], ["N", 0.5018, 0.3363, 0.0149], ["N", 0.6675, 0.6685, 0.0151], ["N", 0.836, 0.004, 0.0122], ["N", 0.6671, 0.1713, 0.0151], ["N", 0.8308, 0.5013, 0.0123], ["N", 0.0007, 0.8339, 0.0138], ["N", 0.996, 0.3346, 0.0146], ["Ga", 0.1668, 0.6664, 0.0566], ["Ga", 0.334, 0.0013, 0.0571], ["Ga", 0.1669, 0.1677, 0.0567], ["Ga", 0.3324, 0.4989, 0.0563], ["Ga", 0.4993, 0.8326, 0.0568], ["Ga", 0.5007, 0.3335, 0.0571], ["Ga", 0.6673, 0.6668, 0.057], ["Ga", 0.8342, 0.0013, 0.056], ["Ga", 0.6675, 0.1682, 0.057], ["Ga", 0.8326, 0.5, 0.0558], ["Ga", 0.9996, 0.8331, 0.0565], ["Ga", 0.9994, 0.3334, 0.0566], ["N", 0.0, 0.5, 0.0707], ["N", 0.1667, 0.8333, 0.0707], ["N", 0.0, 0.0, 0.0707], ["N", 0.1667, 0.3333, 0.0707], ["N", 0.3333, 0.6667, 0.0707], ["N", 0.3333, 0.1667, 0.0707], ["N", 0.5, 0.5, 0.0707], ["N", 0.6667, 0.8333, 0.0707], ["N", 0.5, 0.0, 0.0707], ["N", 0.6667, 0.3333, 0.0707], ["N", 0.8333, 0.6667, 0.0707], ["N", 0.8333, 0.1667, 0.0707], ["Ga", 0.0, 0.5, 0.1135], ["Ga", 0.1667, 0.8333, 0.1135], ["Ga", 0.0, 0.0, 0.1135], ["Ga", 0.1667, 0.3333, 0.1135], ["Ga", 0.3333, 0.6667, 0.1135], ["Ga", 0.3333, 0.1667, 0.1135], ["Ga", 0.5, 0.5, 0.1135], ["Ga", 0.6667, 0.8333, 0.1135], ["Ga", 0.5, 0.0, 0.1135], ["Ga", 0.6667, 0.3333, 0.1135], ["Ga", 0.8333, 0.6667, 0.1135], ["Ga", 0.8333, 0.1667, 0.1135], ["N", 0.1667, 0.6667, 0.1275], ["N", 0.3333, 1.0, 0.1275], ["N", 0.1667, 0.1667, 0.1275], ["N", 0.3333, 0.5, 0.1275], ["N", 0.5, 0.8333, 0.1275], ["N", 0.5, 0.3333, 0.1275], ["N", 0.6667, 0.6667, 0.1275], ["N", 0.8333, 1.0, 0.1275], ["N", 0.6667, 0.1667, 0.1275], ["N", 0.8333, 0.5, 0.1275], ["N", 0.0, 0.8333, 0.1275], ["N", 1.0, 0.3333, 0.1275], ["Ga", 0.1667, 0.6667, 0.1703], ["Ga", 0.3333, 1.0, 0.1703], ["Ga", 0.1667, 0.1667, 0.1703], ["Ga", 0.3333, 0.5, 0.1703], ["Ga", 0.5, 0.8333, 0.1703], ["Ga", 0.5, 0.3333, 0.1703], ["Ga", 0.6667, 0.6667, 0.1703], ["Ga", 0.8333, 1.0, 0.1703], ["Ga", 0.6667, 0.1667, 0.1703], ["Ga", 0.8333, 0.5, 0.1703], ["Ga", 0.0, 0.8333, 0.1703], ["Ga", 1.0, 0.3333, 0.1703], ["N", 0.0, 0.5, 0.1843], ["N", 0.1667, 0.8333, 0.1843], ["N", 0.0, 0.0, 0.1843], ["N", 0.1667, 0.3333, 0.1843], ["N", 0.3333, 0.6667, 0.1843], ["N", 0.3333, 0.1667, 0.1843], ["N", 0.5, 0.5, 0.1843], ["N", 0.6667, 0.8333, 0.1843], ["N", 0.5, 0.0, 0.1843], ["N", 0.6667, 0.3333, 0.1843], ["N", 0.8333, 0.6667, 0.1843], ["N", 0.8333, 0.1667, 0.1843], ["Ga", 0.0, 0.5, 0.227], ["Ga", 0.1667, 0.8333, 0.227], ["Ga", 0.0, 0.0, 0.227], ["Ga", 0.1667, 0.3333, 0.227], ["Ga", 0.3333, 0.6667, 0.227], ["Ga", 0.3333, 0.1667, 0.227], ["Ga", 0.5, 0.5, 0.227], ["Ga", 0.6667, 0.8333, 0.227], ["Ga", 0.5, 0.0, 0.227], ["Ga", 0.6667, 0.3333, 0.227], ["Ga", 0.8333, 0.6667, 0.227], ["Ga", 0.8333, 0.1667, 0.227], ["N", 0.1667, 0.6667, 0.241], ["N", 0.3333, 1.0, 0.241], ["N", 0.1667, 0.1667, 0.241], ["N", 0.3333, 0.5, 0.241], ["N", 0.5, 0.8333, 0.241], ["N", 0.5, 0.3333, 0.241], ["N", 0.6667, 0.6667, 0.241], ["N", 0.8333, 1.0, 0.241], ["N", 0.6667, 0.1667, 0.241], ["N", 0.8333, 0.5, 0.241], ["N", 0.0, 0.8333, 0.241], ["N", 1.0, 0.3333, 0.241], ["H", 0.3333, 1.0, 0.2633], ["H", 0.1667, 0.1667, 0.2633], ["H", 0.3333, 0.5, 0.2633], ["H", 0.5, 0.8333, 0.2633], ["H", 0.6667, 0.6667, 0.2633], ["H", 0.6667, 0.1667, 0.2633], ["H", 0.8333, 0.5, 0.2633], ["H", 0.0, 0.8333, 0.2633], ["H", 1.0, 0.3333, 0.2633], ["Ta", 0.5722, 0.3162, 0.8221], ["O", 0.8218, 0.6221, 0.6512], ["O", 0.5969, 0.3239, 0.7798], ["O", 0.6589, 0.0227, 0.7006], ["O", 0.5471, 0.0236, 0.9636], ["Ta", 0.2132, 0.2184, 0.7475], ["Ta", 0.3922, 0.0811, 0.8811], ["O", 0.0029, 0.4946, 0.9597], ["O", 0.9483, 0.1734, 0.9092], ["O", 0.7195, 0.4331, 0.844], ["O", 0.8231, 0.3358, 0.9136], ["O", 0.6436, 0.8829, 0.8587], ["Ta", 0.6277, 0.1507, 0.9341], ["O", 0.2244, 0.9335, 0.8667], ["O", 0.4968, 0.0369, 0.7495], ["O", 0.1166, 0.3258, 0.7569], ["Ta", 0.6701, 0.0371, 0.8249], ["O", 0.1296, 0.1349, 0.7855], ["O", 0.4297, 0.613, 0.8529], ["O", 0.4968, 0.8592, 0.8141], ["O", 0.2779, 0.1478, 0.905], ["O", 0.7807, 0.2388, 0.7276], ["O", 0.6505, 0.8825, 0.7456], ["O", 0.1029, 0.3072, 0.9604], ["O", 0.0394, 0.5183, 0.7362], ["Ta", 0.723, 0.2326, 0.6845], ["O", 0.5296, 0.7024, 0.6991], ["O", 0.3247, 0.6318, 0.9595], ["O", 0.2851, 0.9338, 0.7992], ["O", 0.0227, 0.0154, 0.6523], ["O", 0.3954, 0.3596, 0.7552], ["Ta", 0.198, 0.0011, 0.9404], ["Ta", 0.3404, 0.4628, 0.8279], ["Ta", 0.4953, 0.3209, 0.6788], ["O", 0.2133, 0.3204, 0.8501], ["Ta", 0.8105, 0.0178, 0.8868], ["O", 0.4278, 0.2112, 0.8494], ["Ta", 0.4362, 0.7912, 0.8622], ["O", 0.9908, 0.0238, 0.8725], ["O", 0.5613, 0.2676, 0.9031], ["Lu", 0.1555, 0.2469, 0.8928], ["O", 0.2571, 0.5158, 0.7989], ["Lu", 0.3352, 0.5045, 0.6791], ["O", 0.0627, 0.0149, 0.961], ["O", 0.994, 0.8218, 0.769], ["Lu", 0.7742, 0.4705, 0.889], ["O", 0.5238, 0.4961, 0.9615], ["O", 0.6561, 0.8087, 0.9618], ["Ta", 0.3326, 0.9729, 0.7207], ["Ta", 0.5054, 0.7045, 0.7394], ["Ta", 0.6748, 0.0689, 0.746], ["O", 0.9059, 0.6837, 0.8733], ["Ta", 0.6964, 0.7104, 0.9347], ["O", 0.5884, 0.6195, 0.7598], ["Ta", 0.0001, 0.6672, 0.7476], ["O", 0.4855, 0.9881, 0.8636], ["O", 0.8359, 0.4223, 0.6887], ["O", 0.972, 0.6965, 0.7091], ["O", 0.0841, 0.1354, 0.7146], ["Ta", 0.9804, 0.3456, 0.9368], ["O", 0.2251, 0.0107, 0.6943], ["Ta", 0.3333, 0.5813, 0.9222], ["O", 0.8232, 0.6895, 0.9591], ["Ta", 0.299, 0.7739, 0.8001], ["O", 0.1782, 0.3108, 0.6562], ["Ta", 0.5334, 0.8672, 0.6739], ["O", 0.2122, 0.8693, 0.9624], ["O", 0.3863, 0.8546, 0.7027], ["O", 0.4794, 0.4287, 0.8147], ["O", 0.6133, 0.1659, 0.8215], ["O", 0.4937, 0.4731, 0.6554], ["O", 0.3467, 0.1933, 0.9596], ["O", 0.6222, 0.3064, 0.958], ["O", 0.6779, 0.0453, 0.9081], ["O", 0.6301, 0.3056, 0.6525], ["O", 0.7423, 0.0754, 0.7864], ["O", 0.0336, 0.5116, 0.6516], ["O", 0.0474, 0.906, 0.8268], ["O", 0.8059, 0.5567, 0.7572], ["O", 0.5171, 0.1737, 0.6984], ["O", 0.7947, 0.8543, 0.9069], ["O", 0.504, 0.9881, 0.6507], ["O", 0.3317, 0.3046, 0.7], ["Ta", 0.4833, 0.3534, 0.9329], ["O", 0.6017, 0.4397, 0.7122], ["O", 0.3367, 0.7257, 0.897], ["Ta", 0.9648, 0.618, 0.6708], ["O", 0.2642, 0.7223, 0.8395], ["O", 0.3375, 0.1845, 0.6526], ["O", 0.8242, 0.1261, 0.8505], ["O", 0.3069, 0.5418, 0.726], ["O", 0.1987, 0.8181, 0.741], ["Ta", 0.1809, 0.5146, 0.7577], ["Ta", 0.0286, 0.8712, 0.8706], ["O", 0.1175, 0.6388, 0.7838], ["O", 0.373, 0.6845, 0.6537], ["O", 0.3682, 0.7188, 0.7645], ["Ta", 0.6057, 0.4575, 0.7527], ["O", 0.2598, 0.0713, 0.7513], ["O", 0.4171, 0.0292, 0.9198], ["O", 0.8124, 0.1993, 0.9592], ["O", 0.1407, 0.4428, 0.9082], ["O", 0.6475, 0.5211, 0.9149], ["O", 0.0742, 0.8847, 0.9116], ["Ta", 0.1296, 0.965, 0.7905], ["O", 0.3491, 0.4033, 0.9169], ["Ta", 0.1615, 0.1335, 0.6773], ["O", 0.6684, 0.8576, 0.6513], ["O", 0.8125, 0.1964, 0.6542], ["O", 0.5221, 0.6674, 0.914], ["O", 0.1102, 0.781, 0.6528]]}, "definitions": "The barrier for holes is the channel's valence edge less the insulator's, and that for electrons is the insulator's conduction edge less the channel's. By our own rule, the glass's valence edge passes over one filled level for every 20 anions, which in oxides usually puts it 0.2 to 0.7 eV under the highest, and with nitrogen can put it further. Its conduction edge passes over up to as many empty levels that are spread over fewer than ten atoms.", "run_times": ["r²SCAN and HSE06 on the channel's crystal (4 atoms): 11 s on 16 vCPUs (Intel Xeon).", "melt, quench and vibrations of the glass with PET-MAD, 6 runs (102 atoms): 1,848 to 4,160 s each on 4 vCPUs (AMD EPYC).", "r²SCAN relaxation of the glass in the DFT code, 6 runs (102 atoms): 271 to 751 s each on 16 vCPUs (Intel Xeon).", "levels of the glass in the DFT code, once with HSE06 and twice with dielectric-dependent PBE0, 6 runs (102 atoms): 366 to 1,119 s each on 16 vCPUs (Intel Xeon).", "melt and quench of the insulator on the channel with PET-MAD, 10 runs (279 atoms): 1,160 to 2,276 s each on 16 vCPUs (AMD EPYC).", "r²SCAN relaxation of the stack in the DFT code, 10 runs (369 atoms): 397 to 1,451 s each on 16 vCPUs (Intel Xeon)."]}